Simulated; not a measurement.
{"formula": "Na2EuMgSb2", "space_group": "Pmc2_1", "property": "electric field gradients and quadrupole couplings", "method": {"name": "r²SCAN+rVV10", "program": "dft", "known_error": "In our tests on 74 crystals, none a known magnet or with a U, 83 quadrupole couplings lay typically 10% from the measured ones, but small ones can be far off, and in four salts with nearly degenerate d orbitals Fe's Mössbauer splittings were mostly 1.6 to 3 times too large."}, "notes": ["The gradients are for atoms at rest. Vzz is the tensor's principal value of largest size. A coupling is the size of eQVzz/h, for the isotope's tabulated quadrupole moment Q (Stone, IAEA, INDC(NDS)-0833, 2021). A site's number counts its element's sites in the structure's order.", "Spin–orbit coupling is left out, which can move the gradients at and beside Eu and Sb. In our tests it moved some heavy elements' by next to nothing, and Bi's in Bi₂Se₃ by over half.", "We haven't compared a gradient at Eu with measurement, so the known error doesn't cover it.", "The gradients are those of the magnetic state, whose order, uneven filling of the orbitals or slight distortion can give a site a gradient or an asymmetry that the structure's symmetry forbids. Where it makes a site's atoms differ, the largest is given. An NQR line leaves out the hyperfine field of that order, which would split it.", "The remaining notes are on the crystal's structure and ground state.", "r²SCAN can make the volume of a compound of divalent Eu 5% too small.", "r²SCAN puts europium's filled 4f states too high, so the real gap may be much wider than r²SCAN's.", "The ground state's two gaps alone don't show whether spin–orbit coupling has inverted the bands.", "r²SCAN+rVV10 can choose the wrong magnetic order, or give one to a crystal that really has none."], "caution": "Some of these results are doubtful; see the notes after them.", "structure": {"cell": {"a": 4.769, "b": 9.04, "c": 7.904}, "sites": [["Na", "2a", 0, 0.1628, 0], ["Na", "2b", 0.5, 0.0823, 0.3214], ["Eu", "2a", 0, 0.4453, 0.3578], ["Mg", "2b", 0.5, 0.3126, 0.7016], ["Sb", "2a", 0, 0.1634, 0.6074], ["Sb", "2b", 0.5, 0.3779, 0.0727]], "relaxed_in": "r²SCAN+rVV10", "starting_structure": "a guess, made by putting other elements into another crystal's structure, and relaxing or resizing it with learned potentials"}, "values": {"sites": {"Na1": {"Vzz_1e21_V_per_m2": -0.54, "asymmetry": 0.66, "isotope": "23Na", "quadrupole_coupling_size_MHz": 1.35, "highest_NQR_line_MHz": 0.724}, "Na2": {"Vzz_1e21_V_per_m2": 0.174, "asymmetry": 0.23, "isotope": "23Na", "quadrupole_coupling_size_MHz": 0.436, "highest_NQR_line_MHz": 0.22}, "Eu": {"Vzz_1e21_V_per_m2": 6.12, "asymmetry": 0.43, "isotope": "151Eu", "quadrupole_coupling_size_MHz": 134, "highest_NQR_line_MHz": 38.8}, "Mg": {"Vzz_1e21_V_per_m2": -0.89, "asymmetry": 0.87, "isotope": "25Mg", "quadrupole_coupling_size_MHz": 4.3, "highest_NQR_line_MHz": 1.16}, "Sb1": {"Vzz_1e21_V_per_m2": -9.84, "asymmetry": 0.21, "Vzz_axis": "at 86° to its shortest bond (to Mg)", "isotope": "121Sb", "quadrupole_coupling_size_MHz": 129, "highest_NQR_line_MHz": 38.4}, "Sb2": {"Vzz_1e21_V_per_m2": -10.4, "asymmetry": 0.97, "Vzz_axis": "along a", "isotope": "121Sb", "quadrupole_coupling_size_MHz": 136, "highest_NQR_line_MHz": 36.2}}}, "ground_state": {"method": "r²SCAN+rVV10", "program": "dft", "energy_above_hull_meV_per_atom": 0, "magnetic_order": "ferromagnetic", "kind_of_order_is_decided_in_this_method": false}, "notes_on_the_results": {"notes": ["By Löwdin's projections, Sb1's p orbital along the axis of Vzz holds 1.58 electrons, and the two across it 1.53 each on average; Sb2's p orbital along the axis of Vzz holds 1.46 electrons, and the two across it 1.46 each on average. These counts move charge from anions to cations, so they compare only between sites with like neighbours, and to about 0.03 electron. In our tests an imbalance of under 0.2 electron followed the gradient poorly.", "Where the asymmetry is near 1, Vzz's sign and axis say little.", "The remaining notes are on the crystal's structure and ground state.", "The magnetic order is undecided, since the lowest states are too close to rank with confidence."]}, "run_times": {"this_property": ["r²SCAN+rVV10 single point with electric field gradients (12 atoms, 128 k-points, spin-polarised): 1.7 min on 16 vCPUs (Intel Xeon).", "r²SCAN+rVV10 single point (12 atoms, 128 k-points, spin-polarised): 90 s on 16 vCPUs (Intel Xeon).", "Together these used 51 vCPU-minutes."]}}